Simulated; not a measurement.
{"material": "amorphous Hf₄₈Al₂₈Si₂₄ oxide", "family": "amorphous high-κ oxides", "design": {"base": "Hf", "second": "Si", "second_percent": 24, "third": "Al", "third_percent": 28, "fourth": null, "fourth_percent": 0, "nitrogen": 0}, "nominal_atomic_percent": {"Al": 9.79, "Hf": 16.78, "O": 65.03, "Si": 8.39}, "method": "One cell of this glass, which learned potentials quenched from the melt and DFT then relaxed. One cell's values scatter about the glass's. Springs kept the hot anions from pairing. So fast a quench leaves more disorder than a real glass has, and the composition may really crystallise or unmix. VASP then calculated the cells in r²SCAN+rVV10 at one k-point, without spin. A cell counts as relaxed if no force is over 0.15 eV/Å. A learned potential proposes how the ions follow a strain or a field, and directions in which it slides are pinned. That can leave one cell's modulus a fifth too high. The moduli are Voigt's averages, an upper bound. Neighbours are counted within 1.32 times the cation's usual distance to its three nearest anions, and their means are over the cations. The mean bond length averages each kind of bond's median. The formation energy is from the elements' crystals and molecules, whose runs had their own cutoff and k-meshes, with no correction. The electrons' responses are plain r²SCAN's. The spectrum is of independent electrons on a finer mesh, with the empty bands raised by HSE06's shift. Tauc's line is fitted where α is 30,000 to 200,000 per cm, and no gap is given where it ends well below the cells' lowest transitions. The index is at 633 nm, from ε∞ in a finite field, with that spectrum's dispersion.", "check_against_measurements": {"summary": "Against measurements on dense films and bulk glasses of oxides and oxynitrides, this method's mean error, and its root-mean-square error in a change, were: density 1% low and 5% (45 cases); Young's modulus 18% low and 21% (29 cases); index 1% high and 3% (34 cases); dielectric constant κ 3% low and 37% (76 cases); Tauc gap 13% low and 23% (31 cases, and 1 with no value). Over amorphous materials of all sorts, they were 1% high and 2% for 50 bond lengths, and 1% high and 13% for 53 coordination numbers. No formation energy or thermal conductivity was compared.", "properties": {"density": {"bar": "met", "least_change_taken_as_resolved": "12%"}, "Young's modulus": {"bar": "missed, with an error in a change of 21% (23% among films), against a bar of 11% and 64% for predicting no change", "least_change_taken_as_resolved": "26%"}, "refractive index": {"bar": "missed, with an error in a change of 4.1% among films, against a bar of 3.5% and 19% for predicting no change", "least_change_taken_as_resolved": "7%"}, "dielectric constant κ": {"bar": "missed, with an error in a change of 37% (45% among films), against a bar of 15% and 90% for predicting no change", "least_change_taken_as_resolved": "57%"}, "Tauc gap": {"bar": "missed, with an error in a change of 23%, against a bar of 9% and 39% for predicting no change", "least_change_taken_as_resolved": "26%"}, "mean bond length": {"bar": "missed, with an error in a change of 2.7% among films, against a bar of 2% and 22% for predicting no change", "least_change_taken_as_resolved": "4%"}, "mean coordination number": {"bar": "missed, with an error in a change of 13% (15% among films), against a bar of 10% and 69% for predicting no change", "least_change_taken_as_resolved": "17%"}}}, "atoms_in_the_cell": {"Al": 10, "Hf": 17, "O": 65, "Si": 8}, "density_g_per_cm3": 6.234, "youngs_modulus_gpa": 140.414, "mean_coordination": 5.371, "mean_bond_length_angstrom": 1.953, "formation_energy_ev_per_atom": -3.411, "static_dielectric_constant": 11.079, "refractive_index": 1.847, "tauc_gap_ev": 5.826, "bulk_modulus_gpa": 111.204, "shear_modulus_gpa": 54.443, "electronic_dielectric_constant": 3.339, "hse06_gap_between_levels_at_gamma_ev": 5.738, "failures": [], "structure_from_the_learned_potential": {"cubic_cell_side_angstrom": 10.737, "positions_angstrom": {"Al": [[4.567, 9.843, 4.097], [8.832, 1.87, 4.661], [6.459, 9.127, 6.465], [1.06, 3.969, 8.012], [2.671, 1.766, 7.143], [4.726, 5.466, 3.761], [6.476, 3.342, 5.315], [2.487, 5.143, 6.261], [4.003, 7.503, 9.066], [5.037, 0.689, 6.705]], "Hf": [[8.099, 7.132, 4.783], [8.34, 10.463, 10.498], [1.471, 7.609, 4.12], [7.917, 1.266, 7.638], [8.034, 3.148, 10.286], [8.556, 4.664, 7.4], [3.659, 7.421, 1.668], [7.339, 5.874, 2.226], [0.914, 9.192, 0.434], [0.81, 7.356, 7.945], [10.556, 1.188, 2.308], [10.299, 4.521, 4.718], [8.93, 6.918, 10.126], [3.091, 2.614, 4.044], [3.539, 10.307, 9.664], [5.481, 5.287, 10.474], [9.942, 9.803, 5.28]], "O": [[10.024, 2.815, 3.737], [1.085, 1.065, 7.32], [7.223, 3.892, 1.478], [4.962, 3.769, 4.342], [0.176, 7.775, 9.918], [4.897, 9.819, 5.835], [4.894, 8.981, 9.253], [9.398, 0.293, 3.758], [8.075, 8.985, 5.7], [1.425, 1.344, 3.779], [5.325, 8.33, 1.832], [8.822, 2.938, 8.396], [2.539, 8.136, 8.379], [6.561, 10.491, 7.535], [7.76, 7.876, 2.781], [3.845, 0.787, 8.057], [5.795, 1.747, 1.69], [8.495, 1.771, 1.381], [6.232, 9.79, 3.699], [0.094, 9.315, 7.234], [3.865, 6.544, 10.562], [1.509, 6.755, 5.869], [1.279, 7.566, 1.839], [7.336, 1.312, 9.678], [6.512, 4.774, 6.589], [5.177, 5.615, 1.883], [1.911, 4.12, 4.824], [9.593, 6.136, 8.427], [3.237, 6.402, 3.413], [1.347, 10.353, 9.471], [8.3, 8.678, 9.693], [3.649, 0.48, 3.509], [1.035, 3.284, 9.553], [6.272, 1.99, 6.482], [8.329, 3.377, 5.672], [9.592, 6.567, 1.3], [7.222, 10.001, 1.251], [1.11, 5.147, 0.826], [0.507, 5.812, 3.364], [2.565, 3.487, 7.238], [7.114, 6.458, 0.284], [7.151, 4.632, 9.283], [10.091, 8.001, 4.386], [5.015, 6.158, 8.41], [6.331, 6.18, 4.074], [1.247, 9.692, 4.69], [3.118, 8.906, 3.458], [10.567, 4.071, 6.756], [3.707, 1.601, 5.733], [4.146, 5.781, 5.936], [10.07, 10.462, 0.75], [4.856, 3.444, 10.63], [9.579, 0.307, 8.732], [7.257, 2.28, 3.799], [0.603, 2.577, 1.227], [8.714, 5.374, 3.572], [9.156, 5.961, 5.927], [1.279, 10.357, 2.135], [2.901, 8.986, 0.434], [1.729, 5.601, 7.983], [3.461, 2.907, 2.114], [3.84, 1.001, 0.202], [9.101, 0.831, 6.112], [6.344, 7.356, 6.48], [9.631, 4.2, 10.718]], "Si": [[4.421, 2.286, 0.972], [0.335, 10.679, 8.19], [0.343, 6.186, 1.791], [6.678, 9.033, 2.365], [7.181, 2.366, 2.181], [5.475, 6.007, 6.838], [2.125, 10.544, 3.525], [0.453, 3.777, 0.2]]}}, "structure_relaxed_by_dft": {"cubic_cell_side_angstrom": 10.677, "positions_angstrom": {"Al": [[4.685, 9.773, 3.796], [8.796, 1.874, 4.67], [6.394, 9.048, 6.418], [1.106, 3.944, 7.984], [2.6, 1.7, 6.951], [4.691, 5.486, 3.811], [6.437, 3.338, 5.295], [2.492, 5.075, 6.197], [3.9, 7.454, 9.021], [4.962, 0.622, 6.513]], "Hf": [[8.09, 7.085, 4.858], [8.246, 10.229, 10.278], [1.411, 7.581, 4.113], [7.779, 1.245, 7.582], [7.773, 3.106, 10.278], [8.553, 4.638, 7.394], [3.627, 7.464, 1.75], [7.342, 5.888, 2.299], [0.893, 9.131, 0.413], [0.744, 7.243, 7.919], [10.43, 1.136, 2.262], [10.295, 4.488, 4.718], [8.803, 6.725, 10.034], [3.102, 2.592, 3.86], [3.51, 10.252, 9.544], [5.501, 5.438, 10.454], [9.888, 9.773, 5.281]], "O": [[9.972, 2.805, 3.719], [1.018, 1.014, 7.185], [7.211, 3.92, 1.627], [4.94, 3.758, 4.292], [0.104, 7.704, 9.895], [4.914, 9.689, 5.597], [4.854, 8.898, 9.175], [9.325, 0.303, 3.762], [8.024, 8.948, 5.711], [1.435, 1.345, 3.697], [5.195, 8.51, 2.428], [8.551, 2.916, 8.403], [2.448, 8.132, 8.392], [6.425, 10.415, 7.473], [7.734, 7.907, 2.902], [3.744, 0.672, 7.846], [5.829, 1.713, 1.677], [8.441, 1.759, 1.418], [6.431, 10.201, 3.612], [0.067, 9.204, 7.221], [3.828, 6.589, 10.568], [1.457, 6.636, 5.827], [1.262, 7.492, 1.793], [7.241, 1.219, 9.646], [6.471, 4.709, 6.629], [5.141, 5.723, 1.909], [1.929, 4.061, 4.742], [9.759, 5.934, 8.452], [3.191, 6.392, 3.432], [1.316, 10.336, 9.42], [8.22, 8.462, 9.406], [3.643, 0.454, 3.305], [0.994, 3.201, 9.483], [6.176, 1.966, 6.415], [8.298, 3.381, 5.682], [9.46, 6.454, 1.304], [7.08, 9.699, 1.042], [1.019, 5.069, 0.769], [0.503, 5.768, 3.328], [2.573, 3.42, 7.157], [6.994, 6.626, 0.424], [7.36, 4.984, 9.317], [10.03, 7.966, 4.385], [4.933, 6.104, 8.397], [6.322, 6.135, 4.124], [1.222, 9.686, 4.725], [2.972, 8.873, 3.417], [10.536, 3.974, 6.746], [3.658, 1.556, 5.552], [4.147, 5.75, 5.883], [9.913, 10.312, 0.7], [5.311, 3.435, 10.501], [9.482, 0.285, 8.651], [7.212, 2.292, 3.856], [0.671, 2.487, 1.231], [8.696, 5.375, 3.658], [9.213, 5.981, 6.001], [1.157, 10.234, 2.149], [2.916, 9.032, 0.484], [1.833, 5.559, 7.951], [3.552, 2.99, 1.923], [3.943, 1.119, 10.664], [9.033, 0.841, 6.109], [6.34, 7.284, 6.509], [9.482, 3.98, 0.038]], "Si": [[4.556, 2.318, 0.85], [0.309, 10.599, 8.126], [0.311, 6.122, 1.758], [6.753, 9.131, 2.469], [7.169, 2.368, 2.252], [5.448, 5.953, 6.84], [2.108, 10.459, 3.486], [0.391, 3.659, 0.199]]}}, "run_times": ["melt and quench on the learned potential PET-MAD-S 1.6 (with VASP's single points, to correct its pressure), 6 runs (100 to 103 atoms): 4,401 to 7,474 s each on 4 vCPUs (AMD EPYC, Intel Xeon).", "r²SCAN+rVV10 relaxation in VASP, 6 runs (100 to 103 atoms): 215 to 865 s each on 16 vCPUs (AMD EPYC, Intel Xeon).", "r²SCAN response to a field in VASP, 4 runs (100 to 103 atoms): 616 to 1,407 s each on 16 vCPUs (Intel Xeon).", "r²SCAN+rVV10 force constants in VASP, 4 runs (100 to 103 atoms): 486 to 785 s each on 16 vCPUs (AMD EPYC, Intel Xeon).", "r²SCAN+rVV10 elastic constants in VASP, 6 runs (100 to 103 atoms): 733 to 3,437 s each on 16 vCPUs (AMD EPYC).", "HSE06 levels in VASP, 4 runs (100 to 103 atoms): 182 to 213 s each on 16 vCPUs (AMD EPYC, Intel Xeon).", "r²SCAN optical spectrum in VASP, 4 runs (100 to 103 atoms): 485 to 897 s each on 16 vCPUs (AMD EPYC, Intel Xeon)."]}